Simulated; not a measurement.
{"formula": "Sc2ZnC", "space_group": "P6_3/mmc", "property": "relaxed structure and formation energy", "method": {"name": "r²SCAN", "program": "dft", "known_error": "On alloys and other crystals with few anions or none in our tests, it missed measured formation enthalpies by 0.05 eV per atom and volumes by 1.5% on average. Its competing phases and elements may have used any of our builds. Put on one zero, their energies agreed within 0.13 meV per atom in nine of ten, but about one magnetic run in fifty ended in another state."}, "notes": ["A learned potential took the relaxation's first steps, and DFT finished it. No distortion of lower symmetry was looked for, except any that an order of spins or orbitals brings, so the crystal may be unstable against one.", "The hull is built from a list of measured and predicted phases of these elements, in the same method. Most of those were relaxed by a learned potential and then loosely by DFT, which in a few left the potential's cell as it was.", "In our tests the cohesive energies of 22 transition metals missed by 0.4 eV per atom on average, and a compound carries its elements' errors in proportion.", "The states at the Fermi level are averaged over about 0.1 eV.", "The formation energy is relative to hcp Sc (ferromagnetic in r²SCAN, unlike the real metal; the moments lower that metal by about 40 meV per Sc atom), hcp Zn and graphite.", "Our list of phases has no other structure of this formula, so none was compared.", "r²SCAN can give a metal moments that are too large, or that the real one lacks, and can choose the wrong order."], "structure": {"cell": {"a": 3.343, "c": 14.048}, "sites": [["Sc", "4f", "1/3", "2/3", 0.587], ["Zn", "2c", "1/3", "2/3", 0.25], ["C", "2a", 0, 0, 0]], "relaxed_in": "r²SCAN", "before_relaxation": {"source": "a calculated one from the Open Quantum Materials Database", "space_group": "P6_3/mmc", "cell": {"a": 3.309, "c": 14.607}, "sites": [["Sc", "4f", "1/3", "2/3", 0.5848], ["Zn", "2c", "1/3", "2/3", 0.25], ["C", "2a", 0, 0, 0]]}}, "values": {"formation_energy_eV_per_atom": -0.447, "energy_above_hull_meV_per_atom": 139, "cohesive_energy_eV_per_atom": 4.73, "band_gap_eV": 0.0, "states_at_fermi_level_per_eV_per_atom": 0.34, "unenhanced_sommerfeld_coefficient_mJ_per_K2_per_mol_of_atoms": 0.8, "density_g_per_cm3": 4.09, "volume_Å3_per_atom": 17.0, "magnetic_order": "antiferromagnetic", "kind_of_order_is_decided_in_this_method": true, "net_moment_μB_per_formula_unit": 0.0, "dimensions_of_bonding": 3, "is_polar": false, "nearest_neighbours_Å": {"Sc–C": 2.28, "Sc–Zn": 3.0}, "neighbours": {"Sc": "3 C at 2.28 Å, 3 Zn at 3.00 Å and 9 Sc (3 at 3.11 and 6 at 3.34 Å)", "Zn": "6 Sc at 3.00 Å", "C": "6 Sc at 2.28 Å [CSc₆ octahedron, angles 86 to 94°]"}, "shortest_distances_of_other_pairs_Å": {"Zn–Zn": 3.34}, "lowest_mixture_of_other_formulas": [{"formula": "Sc3Zn3C", "space_group": "Fd-3m", "share_of_atoms": 0.583, "formation_energy_eV_per_atom": -0.561, "structure_is_from": "Alexandria"}, {"formula": "Sc4C3", "space_group": "I-43d", "share_of_atoms": 0.292, "formation_energy_eV_per_atom": -0.641, "structure_is_from": "the Materials Project"}, {"formula": "Sc2C", "space_group": "R-3m", "share_of_atoms": 0.125, "formation_energy_eV_per_atom": -0.579, "structure_is_by_analogy": true}], "energy_above_that_mixture_meV_per_atom": 139}, "notes_on_the_results": {"notes": ["Through its 3 C, Sc shares edges with 3 Sc, and corners with 9 Sc (Sc–C–Sc 94 to 180°). That count leaves out Zn."]}, "run_times": {"relaxation_and_ground_state": ["The learned potential PET-MAD, first guess at the structure, which DFT may not use (8 atoms): 21 s on 4 vCPUs (AMD EPYC).", "r²SCAN single point, 10 runs (8 atoms): from 8 s (363 k-points, light settings) to 2.0 min (900 k-points, spin-polarised) on 4 vCPUs (Intel Xeon), summing to 5.6 min.", "r²SCAN single point, 6 runs (spin-polarised, light settings): from 11 s (16 atoms, 242 k-points) to 60 s (32 atoms, 144 k-points) on 16 vCPUs (Intel Xeon), summing to 2.7 min.", "r²SCAN relaxation, 2 runs (8 atoms, 363 k-points, spin-polarised, 6 steps): 18 to 19 s each on 16 vCPUs (Intel Xeon).", "r²SCAN single point with band energies (8 atoms, 900 k-points, bands at 150 k-points, spin-polarised): 33 s on 16 vCPUs (Intel Xeon).", "Together these used 86 vCPU-minutes."]}}